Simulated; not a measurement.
{"formula": "SnP2S6", "space_group": "R3", "property": "relaxed structure and ground state", "method": {"name": "PBEsol", "program": "dft", "in_general": "The crystal is relaxed with density functional theory in a plane-wave PAW code, using PBEsol, a GGA functional, with spin. DFT starts from a learned potential's guess (PET-MAD or PET-OMat) where that lies near the starting structure, and from the starting structure too where the guess goes far. A few collinear magnetic orders are tried wherever a moment survives, and the relaxation keeps the starting symmetry unless such an order lowers it. All this is at 0 K, for perfectly ordered crystals, without zero-point energy, spin–orbit coupling, a Hubbard U or long-range dispersion forces."}, "structure": {"cell": {"a": 6.003, "c": 19.851}, "sites": [["Sn", "3a", 0, 0, 0], ["P", "3a", 0, 0, 0.2767], ["P", "3a", 0, 0, 0.3887], ["S", "9b", 0.0111, 0.3376, 0.0833], ["S", "9b", 0.0121, 0.6765, 0.9159]], "relaxed_in": "PBEsol", "starting_structure": "a calculated one from the Materials Project", "before_relaxation": {"space_group": "R3", "cell": {"a": 6.059, "c": 20.255}, "sites": [["Sn", "3a", 0, 0, 0], ["P", "3a", 0, 0, 0.2782], ["P", "3a", 0, 0, 0.3877], ["S", "9b", 0.0183, 0.3397, 0.0816], ["S", "9b", 0.0191, 0.6808, 0.9179]]}}, "values": {"volume_Å3_per_atom": 22.95, "density_g_per_cm3": 3.0, "formation_energy_eV_per_atom": -0.3, "band_gap_eV": 1.18, "least_direct_gap_eV": 1.39, "magnetic_order": "none"}, "notes_on_the_results": {"notes": ["Relaxed SnP₂S₆: space group R3, 9 atoms in the primitive cell, 22.95 Å³ per atom, 3.00 g/cm³", "Neighbours: Sn has 6 S at 2.59 Å [SnS₆ octahedron, angles 83 to 99°]. P1 has 3 S at 2.03 Å and 1 P at 2.22 Å. P2 has 3 S at 2.03 Å and 1 P at 2.22 Å. S1 has 1 P at 2.03 Å and 1 Sn at 2.59 Å (P–S–Sn 103°). S2 has 1 P at 2.03 Å and 1 Sn at 2.59 Å (P–S–Sn 103°).", "The strongest bonds, judged by their lengths, form layers, and the shortest contact between those is S–S at 3.84 Å.", "Formation energy: −0.300 eV per atom, from white Sn (space group I4_1/amd; PBEsol puts this form 26 meV per atom lower than grey Sn), black P (space group Cmce; measured enthalpies usually start from red P or else from white P, which lies higher) and orthorhombic S₈ (space group Fddd).", "Magnetism: no moments survive from a start with parallel spins.", "Band gap (PBEsol): 1.18 eV, indirect, from a point near k = (0.67, −0.34, 0.35) to Γ. The least direct gap is 1.39 eV, at a point near k = (0.66, −0.34, 0.06). Here k is in the reciprocal axes of the conventional cell."]}, "run_times": {"this_calculation": ["PBEsol single point (9 atoms, 50 k-points, spin-polarised): 4 s on 4 vCPUs (AMD EPYC).", "PBEsol relaxation (9 atoms, 50 k-points, 8 steps): 7 s on 4 vCPUs (AMD EPYC).", "PBEsol relaxation (9 atoms, 200 k-points, 2 steps): 7 s on 16 vCPUs (AMD EPYC).", "PBEsol single point with band energies, 3 runs (9 atoms, 4×4×4 k-mesh): from 6 s (bands at 47 k-points) to 7 s (bands at 64 k-points) on 4 vCPUs (AMD EPYC), summing to 19 s.", "Together these used 3.9 vCPU-minutes."]}}